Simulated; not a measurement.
{"formula": "LaGa2Al2", "space_group": "I4/mmm", "property": "electric field gradients and quadrupole couplings", "method": {"name": "r²SCAN", "program": "dft", "known_error": "In our tests on 74 crystals, 83 quadrupole couplings of various elements lay typically 10% from the measured ones, and within 25% four times in five, though small ones can be far off."}, "notes": ["The gradients are for atoms at rest. Vzz is the tensor's principal value of largest size. A coupling is the size of eQVzz/h, for the isotope's tabulated quadrupole moment Q (Stone, IAEA, INDC(NDS)-0833, 2021)."], "caution": "Some of these results are doubtful; see the notes after them.", "structure": {"cell": {"a": 4.265, "c": 11.143}, "sites": [["La", "2a", 0, 0, 0], ["Ga", "4e", 0, 0, 0.386], ["Al", "4d", 0, 0.5, 0.25]], "relaxed_in": "r²SCAN", "starting_structure": "a calculated one from the Materials Project"}, "values": {"sites": {"La": {"Vzz_1e21_V_per_m2": 4.29, "asymmetry": 0.0, "isotope": "139La", "quadrupole_coupling_size_MHz": 21.4, "highest_NQR_line_MHz": 4.58}, "Ga": {"Vzz_1e21_V_per_m2": 3.14, "asymmetry": 0.0, "isotope": "69Ga", "quadrupole_coupling_size_MHz": 13.0, "highest_NQR_line_MHz": 6.5}, "Al": {"Vzz_1e21_V_per_m2": -1.27, "asymmetry": 0.0, "Vzz_axis": "along c", "isotope": "27Al", "quadrupole_coupling_size_MHz": 4.51, "highest_NQR_line_MHz": 1.35}}}, "ground_state": {"method": "r²SCAN", "program": "dft", "energy_above_hull_meV_per_atom": 0, "magnetic_order": "none"}, "notes_on_the_results": {"notes": ["By Löwdin's projections, Al's p orbital along the axis of Vzz holds 0.73 electrons, and the two across it 0.64 each on average. These counts move charge from anions to cations, so they compare only between sites with like neighbours, and to about 0.03 electron. So small an imbalance says little about the gradient.", "At La and Ga, a coarser mesh of k-points may change the gradient by up to a quarter, or by 0.04 × 10²¹ V/m² where it is small."]}, "run_times": {"this_property": ["r²SCAN single point with electric field gradients, 2 runs (5 atoms): 19 s (1,944 k-points) and 31 s (4,000 k-points) on 4 vCPUs (Intel Xeon).", "r²SCAN single point (5 atoms, 864 k-points): 12 s on 4 vCPUs (Intel Xeon).", "Together these used 4.1 vCPU-minutes."]}}